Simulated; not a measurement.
{"formula": "CsCeZnTe3", "space_group": "Cmcm", "property": "magnetic ordering temperature, exchange couplings and magnons", "method": {"name": "r²SCAN linear response, with a classical Monte Carlo", "program": "The DFT code and UppASD 6.0.2", "known_error": "Our tests had too few crystals with such spins to give its error."}, "notes": ["These values belong to the calculated collinear order, which may well not be the real one, and another order would have others.", "The spins are turned slightly, with all the electrons free to relax, and the energy is mapped on E = −Σ J e·e over pairs of unit vectors, so a positive J favours parallel spins.", "The response is on a k-mesh of 24 points, with 252 empty bands and a smearing of 0.05 eV.", "The Curie–Weiss temperature is much rougher than an ordering temperature, and can have the wrong sign where couplings compete.", "With the same couplings, quantum spins S would have mean-field and Curie–Weiss temperatures (S + 1)/S times as large as these classical ones.", "The remaining notes are on the crystal's structure and ground state.", "r²SCAN leaves the 4f electron of trivalent Ce at the Fermi level, which can make an insulator a metal. A partly filled 4f shell has several states in r²SCAN, and a calculation can end in one that is up to 0.1 eV per atom above the lowest.", "r²SCAN+rVV10 can choose the wrong magnetic order, or give one to a crystal that really has none."], "caution": "Some of these results are doubtful; see the notes after them.", "values": {"neel_temperature_K": null}, "structure": {"cell": {"a": 4.512, "b": 16.627, "c": 12.023}, "sites": [["Cs", "4c", 0, 0.258, 0.25], ["Ce", "4a", 0, 0, 0], ["Zn", "4c", 0, 0.5411, 0.25], ["Te", "4c", 0, 0.9427, 0.25], ["Te", "8f", 0, 0.3732, 0.5651]], "relaxed_in": "r²SCAN+rVV10", "starting_structure": "a calculated one, made by putting other elements into a structure from the Materials Project or the Crystallography Open Database and relaxing it with the learned potential PET-OMat"}, "ground_state": {"method": "r²SCAN+rVV10", "program": "dft", "energy_above_hull_meV_per_atom": 0, "magnetic_order": "antiferromagnetic", "kind_of_order_is_decided_in_this_method": false}, "notes_on_the_results": {"notes": ["Because of the f moments of Ce, none of the figures below is given as a value.", "In this calculation it is an insulator. Its spins are Ce 1.01 μB, with what they induce around them. Spin–orbit coupling is left out, and the functional describes the f moments of Ce badly, so what follows may be far from the truth.", "The chief couplings in meV, each with the first atom's number of such neighbours and how their spins lie: Ce–Ce −0.45 (2 at 4.51 Å, opposed), −0.36 (2 at 6.01 Å, opposed), −0.07 (2 at 9.02 Å, parallel).", "All of one atom's couplings add up to: Ce +1.48 meV. In such a sum each counts as positive where it favours this order. The model fades them out between 7 and 14 Å, and each sum is of the faded ones, though the chief couplings are given whole. In the model, parallel spins lie 1.6 meV per spin above this order, with the structure held.", "In the model this order is stable against every small turn, so no spiral, canting or other order lies lower.", "In a classical Monte Carlo (UppASD) it orders at 1.7 K, against 5.7 K in mean field. In one direction its order has next to no stiffness, since its layers or chains are hardly coupled or since couplings cancel, and a lone layer or chain of such spins never quite orders. So the Monte Carlo's figure is only an estimate: the temperature at which the order spreads across the finite sample that was simulated, or across one of its layers. Whether and where the real crystal orders would depend on its anisotropy and on quantum fluctuations, which are left out. The Curie–Weiss temperature is −6.9 K for these classical spins.", "Magnons, by UppASD's linear spin-wave theory without anisotropy: their band is 3.1 meV wide, and long waves travel at 1.9 km/s in the fastest direction. The long waves' speed in the slowest direction couldn't be settled.", "In our tests this response put near neighbours' couplings up to about 4 meV too far in favour of the order that it started from. With couplings as weak as these, that can decide whether the order is stable, and raise its temperature and its magnons' energies and speeds.", "The remaining notes are on the crystal's structure and ground state.", "The magnetic order is undecided, since the states that were compared may fill their orbitals differently.", "Beside the open 4f shell of trivalent Ce, the gap in r²SCAN+rVV10 usually opens at the 4f levels, and one of this size was typically a third of HSE06's in our tests."]}, "run_times": {"this_property": ["r²SCAN single point (24 atoms, 20 k-points, spin-polarised, light settings): 34 s on 16 vCPUs (Intel Xeon).", "r²SCAN single point with exchange couplings (24 atoms, 24 k-points, spin-polarised): 15 min on 32 vCPUs (Intel Xeon).", "UppASD, classical Heisenberg Monte Carlo temperature scan with the model's ground state and spin waves (4 spins and 92 couplings per cell, supercells of some thousands of spins): 30 s on 16 vCPUs (Intel Xeon).", "Together these used 8.4 vCPU-hours."]}}